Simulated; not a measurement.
{"series": "recombinative desorption, as the cover of the other sites changes (reaction: H* + H* → H₂(g); crystal: Si; face: (001)-2×1; at the two atoms of one dimer (Si–H and C–H))", "what_changes": "the cover of the other sites", "about": "These values are gathered from the members' own records, and the series may have further members that aren't given here. A pair of members is compared in the methods that have both. The methods disagree on it if two put it in opposite orders, each by more than any stated margin, and it's otherwise too close to tell if one is within that margin. Signs are counted likewise. A percentage is null where the mean size is within the margin. Agreement between methods doesn't show that they're right.", "quantities": [{"quantity": "the barrier from the lowest earlier minimum on the surface to the saddle, in eV", "methods_and_checks": [{"for": ["H"], "about": "Plane-wave PAW DFT on slabs in the DFT code, with no zero-point terms. A learned potential proposed the structures, r²SCAN+rVV10 converged them, and any other method is a single point on those. This sort of step missed our check against measurements. Against 6 measured barriers to the desorption of H₂ from Si, Ge and diamond, and of HCl and HBr from Ge, with zero-point terms added and the lowest of our mechanisms for each, r²SCAN+rVV10 was off by 0.33 eV on average (15% of their mean size), and too high in 4. On the same structures the error was 0.34 eV (15%) in HSE06-D3(BJ), 0.43 eV (19%) in rev-vdW-DF2, 0.49 eV (21%) in RPBE. Of 8 differences over 0.3 eV between those cases, r²SCAN+rVV10 had the right sign in 8, and was off by 0.63 eV (39%) on average. Most of the references rest on desorption peaks with an assumed prefactor, and are uncertain by about 15%. The largest misses, on diamond, are each for one mechanism. RPBE has no dispersion term, so can put a state that dispersion binds, as it does a large adsorbed molecule, far too high. The methods' agreement is therefore also counted without it. A value “on a cluster” is a hybrid's on the slab, corrected to the named method on a cluster that is cut from it, and so isn't independent of that hybrid's."}, {"for": ["none"], "about": "Plane-wave PAW DFT on slabs in the DFT code, with no zero-point terms. A learned potential proposed the structures, r²SCAN+rVV10 converged them, and any other method is a single point on those. This sort of step missed our check against measurements. Against 6 measured barriers to the desorption of H₂ from Si, Ge and diamond, and of HCl and HBr from Ge, with zero-point terms added and the lowest of our mechanisms for each, r²SCAN+rVV10 was off by 0.33 eV on average (15% of their mean size), and too high in 4. On the same structures the error was 0.34 eV (15%) in HSE06-D3(BJ), 0.43 eV (19%) in rev-vdW-DF2, 0.49 eV (21%) in RPBE. Of 8 differences over 0.3 eV between those cases, r²SCAN+rVV10 had the right sign in 8, and was off by 0.63 eV (39%) on average. Most of the references rest on desorption peaks with an assumed prefactor, and are uncertain by about 15%. The largest misses, on diamond, are each for one mechanism. RPBE has no dispersion term, so can put a state that dispersion binds, as it does a large adsorbed molecule, far too high. The methods' agreement is therefore also counted without it."}], "members": [{"member": "H", "r²SCAN+rVV10": 3.03, "CCSD(T) on a cluster": 3.28, "HSE06-D3(BJ)": 3.05, "rev-vdW-DF2": 2.91, "RPBE": 2.93, "ωB97M-V": 3.28}, {"member": "none", "r²SCAN+rVV10": 2.78, "HSE06-D3(BJ)": 2.81, "rev-vdW-DF2": 2.66, "RPBE": 2.68}], "agreement": {"margin": 0.03, "all methods but CCSD(T) on a cluster and RPBE": {"on_each_member's_sign": {"agree": 2, "disagree": 0}, "on_each_pair's_order": {"agree": 1, "disagree": 0}}, "all methods": {"on_each_member's_sign": {"agree": 2, "disagree": 0}, "on_each_pair's_order": {"agree": 1, "disagree": 0}}, "HSE06-D3(BJ) against r²SCAN+rVV10": {"on_each_member's_sign": {"agree": 2, "disagree": 0}, "on_each_pair's_order": {"agree": 1, "disagree": 0}, "mean_difference": 0.025, "mean_absolute_difference_as_percent_of_the_mean_size": 0.9, "mean_absolute_difference_in_changes_between_members_as_percent_of_their_mean_size": 4.0}, "rev-vdW-DF2 against r²SCAN+rVV10": {"on_each_member's_sign": {"agree": 2, "disagree": 0}, "on_each_pair's_order": {"agree": 1, "disagree": 0}, "mean_difference": -0.12, "mean_absolute_difference_as_percent_of_the_mean_size": 4.1, "mean_absolute_difference_in_changes_between_members_as_percent_of_their_mean_size": 0.0}, "RPBE against r²SCAN+rVV10": {"on_each_member's_sign": {"agree": 2, "disagree": 0}, "on_each_pair's_order": {"agree": 1, "disagree": 0}, "mean_difference": -0.1, "mean_absolute_difference_as_percent_of_the_mean_size": 3.4, "mean_absolute_difference_in_changes_between_members_as_percent_of_their_mean_size": 0.0}}}, {"quantity": "the largest rise on the whole way from the reactants to the products, any desorption included, in eV", "methods_and_checks": [{"for": ["H"], "about": "Plane-wave PAW DFT on slabs in the DFT code, with no zero-point terms. A learned potential proposed the structures, r²SCAN+rVV10 converged them, and any other method is a single point on those. This sort of step missed our check against measurements. Against 6 measured barriers to the desorption of H₂ from Si, Ge and diamond, and of HCl and HBr from Ge, with zero-point terms added and the lowest of our mechanisms for each, r²SCAN+rVV10 was off by 0.33 eV on average (15% of their mean size), and too high in 4. On the same structures the error was 0.34 eV (15%) in HSE06-D3(BJ), 0.43 eV (19%) in rev-vdW-DF2, 0.49 eV (21%) in RPBE. Of 8 differences over 0.3 eV between those cases, r²SCAN+rVV10 had the right sign in 8, and was off by 0.63 eV (39%) on average. Most of the references rest on desorption peaks with an assumed prefactor, and are uncertain by about 15%. The largest misses, on diamond, are each for one mechanism. RPBE has no dispersion term, so can put a state that dispersion binds, as it does a large adsorbed molecule, far too high. The methods' agreement is therefore also counted without it. A value “on a cluster” is a hybrid's on the slab, corrected to the named method on a cluster that is cut from it, and so isn't independent of that hybrid's."}, {"for": ["none"], "about": "Plane-wave PAW DFT on slabs in the DFT code, with no zero-point terms. A learned potential proposed the structures, r²SCAN+rVV10 converged them, and any other method is a single point on those. This sort of step missed our check against measurements. Against 6 measured barriers to the desorption of H₂ from Si, Ge and diamond, and of HCl and HBr from Ge, with zero-point terms added and the lowest of our mechanisms for each, r²SCAN+rVV10 was off by 0.33 eV on average (15% of their mean size), and too high in 4. On the same structures the error was 0.34 eV (15%) in HSE06-D3(BJ), 0.43 eV (19%) in rev-vdW-DF2, 0.49 eV (21%) in RPBE. Of 8 differences over 0.3 eV between those cases, r²SCAN+rVV10 had the right sign in 8, and was off by 0.63 eV (39%) on average. Most of the references rest on desorption peaks with an assumed prefactor, and are uncertain by about 15%. The largest misses, on diamond, are each for one mechanism. RPBE has no dispersion term, so can put a state that dispersion binds, as it does a large adsorbed molecule, far too high. The methods' agreement is therefore also counted without it."}], "members": [{"member": "H", "r²SCAN+rVV10": 3.03, "CCSD(T) on a cluster": 3.28, "HSE06-D3(BJ)": 3.05, "rev-vdW-DF2": 2.91, "RPBE": 2.93, "ωB97M-V": 3.28}, {"member": "none", "r²SCAN+rVV10": 2.78, "HSE06-D3(BJ)": 2.81, "rev-vdW-DF2": 2.66, "RPBE": 2.68}], "agreement": {"margin": 0.03, "all methods but CCSD(T) on a cluster and RPBE": {"on_each_member's_sign": {"agree": 2, "disagree": 0}, "on_each_pair's_order": {"agree": 1, "disagree": 0}}, "all methods": {"on_each_member's_sign": {"agree": 2, "disagree": 0}, "on_each_pair's_order": {"agree": 1, "disagree": 0}}, "HSE06-D3(BJ) against r²SCAN+rVV10": {"on_each_member's_sign": {"agree": 2, "disagree": 0}, "on_each_pair's_order": {"agree": 1, "disagree": 0}, "mean_difference": 0.025, "mean_absolute_difference_as_percent_of_the_mean_size": 0.9, "mean_absolute_difference_in_changes_between_members_as_percent_of_their_mean_size": 4.0}, "rev-vdW-DF2 against r²SCAN+rVV10": {"on_each_member's_sign": {"agree": 2, "disagree": 0}, "on_each_pair's_order": {"agree": 1, "disagree": 0}, "mean_difference": -0.12, "mean_absolute_difference_as_percent_of_the_mean_size": 4.1, "mean_absolute_difference_in_changes_between_members_as_percent_of_their_mean_size": 0.0}, "RPBE against r²SCAN+rVV10": {"on_each_member's_sign": {"agree": 2, "disagree": 0}, "on_each_pair's_order": {"agree": 1, "disagree": 0}, "mean_difference": -0.1, "mean_absolute_difference_as_percent_of_the_mean_size": 3.4, "mean_absolute_difference_in_changes_between_members_as_percent_of_their_mean_size": 0.0}}}, {"quantity": "the reaction energy, in eV", "methods_and_checks": [{"for": ["H"], "about": "Plane-wave PAW DFT on slabs in the DFT code, with no zero-point terms. A learned potential proposed the structures, r²SCAN+rVV10 converged them, and any other method is a single point on those. This sort of step missed our check against measurements. Against 6 measured barriers to the desorption of H₂ from Si, Ge and diamond, and of HCl and HBr from Ge, with zero-point terms added and the lowest of our mechanisms for each, r²SCAN+rVV10 was off by 0.33 eV on average (15% of their mean size), and too high in 4. On the same structures the error was 0.34 eV (15%) in HSE06-D3(BJ), 0.43 eV (19%) in rev-vdW-DF2, 0.49 eV (21%) in RPBE. Of 8 differences over 0.3 eV between those cases, r²SCAN+rVV10 had the right sign in 8, and was off by 0.63 eV (39%) on average. Most of the references rest on desorption peaks with an assumed prefactor, and are uncertain by about 15%. The largest misses, on diamond, are each for one mechanism. RPBE has no dispersion term, so can put a state that dispersion binds, as it does a large adsorbed molecule, far too high. The methods' agreement is therefore also counted without it. A value “on a cluster” is a hybrid's on the slab, corrected to the named method on a cluster that is cut from it, and so isn't independent of that hybrid's."}, {"for": ["none"], "about": "Plane-wave PAW DFT on slabs in the DFT code, with no zero-point terms. A learned potential proposed the structures, r²SCAN+rVV10 converged them, and any other method is a single point on those. This sort of step missed our check against measurements. Against 6 measured barriers to the desorption of H₂ from Si, Ge and diamond, and of HCl and HBr from Ge, with zero-point terms added and the lowest of our mechanisms for each, r²SCAN+rVV10 was off by 0.33 eV on average (15% of their mean size), and too high in 4. On the same structures the error was 0.34 eV (15%) in HSE06-D3(BJ), 0.43 eV (19%) in rev-vdW-DF2, 0.49 eV (21%) in RPBE. Of 8 differences over 0.3 eV between those cases, r²SCAN+rVV10 had the right sign in 8, and was off by 0.63 eV (39%) on average. Most of the references rest on desorption peaks with an assumed prefactor, and are uncertain by about 15%. The largest misses, on diamond, are each for one mechanism. RPBE has no dispersion term, so can put a state that dispersion binds, as it does a large adsorbed molecule, far too high. The methods' agreement is therefore also counted without it."}], "members": [{"member": "H", "r²SCAN+rVV10": 2.28, "CCSD(T) on a cluster": 2.29, "HSE06-D3(BJ)": 2.39, "rev-vdW-DF2": 2.08, "RPBE": 1.99, "ωB97M-V": 2.45}, {"member": "none", "r²SCAN+rVV10": 2.19, "HSE06-D3(BJ)": 2.28, "rev-vdW-DF2": 1.97, "RPBE": 1.85}], "agreement": {"margin": 0.03, "all methods but CCSD(T) on a cluster and RPBE": {"on_each_member's_sign": {"agree": 2, "disagree": 0}, "on_each_pair's_order": {"agree": 1, "disagree": 0}}, "all methods": {"on_each_member's_sign": {"agree": 2, "disagree": 0}, "on_each_pair's_order": {"agree": 1, "disagree": 0}}, "HSE06-D3(BJ) against r²SCAN+rVV10": {"on_each_member's_sign": {"agree": 2, "disagree": 0}, "on_each_pair's_order": {"agree": 1, "disagree": 0}, "mean_difference": 0.1, "mean_absolute_difference_as_percent_of_the_mean_size": 4.5, "mean_absolute_difference_in_changes_between_members_as_percent_of_their_mean_size": 22.2}, "rev-vdW-DF2 against r²SCAN+rVV10": {"on_each_member's_sign": {"agree": 2, "disagree": 0}, "on_each_pair's_order": {"agree": 1, "disagree": 0}, "mean_difference": -0.21, "mean_absolute_difference_as_percent_of_the_mean_size": 9.4, "mean_absolute_difference_in_changes_between_members_as_percent_of_their_mean_size": 22.2}, "RPBE against r²SCAN+rVV10": {"on_each_member's_sign": {"agree": 2, "disagree": 0}, "on_each_pair's_order": {"agree": 1, "disagree": 0}, "mean_difference": -0.315, "mean_absolute_difference_as_percent_of_the_mean_size": 14.1, "mean_absolute_difference_in_changes_between_members_as_percent_of_their_mean_size": 55.6}}}]}